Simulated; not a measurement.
{"formula": "KIn2AcBr6", "space_group": "R3", "property": "band gap", "method": {"name": "HSE06, without phonons or spin–orbit coupling, but for the values that name the coupling", "program": "dft", "known_error": "In our tests on 31 oxides and halides of Zn, Cd, Ga, In, Ge, Sn or Sb, HSE06's gap was nearly always narrower than the measured one, by 0.55 eV on average."}, "notes": ["HSE06's band edges were sought on its k-mesh, at points where the ground state's bands lie at or near their edges, and where its own levels pointed to a narrower gap. So a place that symmetry doesn't fix is usually taken from those bands, and is only rough.", "The change that spin–orbit coupling makes to the gap is from HSE06 made self-consistent with it.", "Coordinates of k are in the reciprocal axes of the conventional cell."], "caution": "The crystal's structure or ground state is in some doubt; see the notes after the results.", "values": {"band_gap_eV": 3.98, "gap_type": "indirect", "valence_top_at": "Γ", "conduction_bottom_at": "near k = (0.16, 0.37, 0.91)", "least_direct_gap_eV": 4.17, "least_direct_gap_at": "near k = (0.14, 0.3, 1)", "band_gap_with_spin_orbit_eV": 3.91, "least_direct_gap_with_spin_orbit_eV": 4.07}, "structure": {"cell": {"a": 8.392, "c": 18.939}, "sites": [["K", "3a", 0, 0, 0], ["In", "3a", 0, 0, 0.2292], ["In", "3a", 0, 0, 0.7436], ["Ac", "3a", 0, 0, 0.5176], ["Br", "9b", 0.0199, 0.4016, 0.7819], ["Br", "9b", 0.0008, 0.73, 0.6252]], "relaxed_in": "r²SCAN+rVV10", "starting_structure": "a calculated one from the Alexandria database"}, "ground_state": {"method": "r²SCAN+rVV10", "program": "dft", "energy_above_hull_meV_per_atom": 96, "band_gap_eV": 3.5, "band_gap_with_spin_orbit_eV": 3.44, "magnetic_order": "none"}, "notes_on_the_results": {"notes": ["The remaining notes are on the crystal's structure and ground state.", "The crystal's relaxation moved far from the starting structure."]}, "run_times": {"this_property": ["HSE06 single point with band energies, 2 runs (10 atoms, 16 k-points): 26 s (bands at 4 k-points) and 35 s (bands at 2 k-points) on 16 vCPUs (Intel Xeon).", "HSE06+SOC single point with band energies (10 atoms, 16 k-points, bands at 2 k-points): 6.3 min on 32 vCPUs (Intel Xeon).", "Together these used 3.6 vCPU-hours."]}}